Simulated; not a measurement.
{"formula": "LiHgGaF6", "space_group": "P-31c", "property": "orbital make-up of the electronic states", "method": {"name": "r²SCAN, with Löwdin's projections of the states", "program": "our DFT code", "known_error": "In our tests on 61 crystals, our DFT code and VASP agreed within 0.05 eV on a centre and 1 point on a share nine times in ten, but another choice of orbitals often changes a share by 10 to 60% of itself, and typically moves a centre by 0.1 eV, or by 0.3 for an early metal's d and 0.7 for a metal's p."}, "notes": ["Our DFT code projects the states on free atoms' orbitals, made orthogonal by Löwdin's method, and our own script averages over energy, so counts and shares are approximate.", "A shell's centre is the mean energy of the middle 80% of its filled states, over all its element's atoms, and its marks are the means around their 10% and 90% points. Its count includes its share of the bonds, so a formally empty shell has one too.", "What a shell has below the lowest energy that is counted, as in the 2s bands of N, O and F, is left out, so its count can be short.", "Energies are from the valence-band top, and states are counted down to −12 eV, or −17 for Hg 5d and Ga 4s. A shell may have gaps between its marks, so its centre is a mean and needn't be a level. Weight in a distant band can pull a mark far out, and the centre too.", "The shares of the highest filled and the lowest empty state are means over any states that are degenerate with them. Those within 0.3 eV can differ, since a flatter band nearby can outweigh that state.", "These states are calculated without spin–orbit coupling, which would split Hg 5d.", "The remaining notes are on the crystal's structure and ground state.", "The gap of a halide in r²SCAN is typically 25 to 35% too narrow, by our tests.", "With spin–orbit coupling a gap in r²SCAN is usually too narrow, so it needn't be nearer the real one than the gap without."], "caution": "Some of these results are doubtful; see the notes after them.", "values": {"filled_shells": {"Hg 5d": {"electrons_per_atom": 9.9, "centre_eV": -3.22, "lower_mark_eV": -4.6, "upper_mark_eV": -0.6}, "Ga 4s": {"electrons_per_atom": 0.4, "centre_eV": -5.61, "lower_mark_eV": -5.9, "upper_mark_eV": -3.5}, "Ga 4p": {"electrons_per_atom": 0.5, "centre_eV": -3.52, "lower_mark_eV": -4.8, "upper_mark_eV": -2.0}, "F 2p": {"electrons_per_atom": 5.7, "centre_eV": -2.25, "lower_mark_eV": -4.5, "upper_mark_eV": -0.9}}, "shares_within_0.3_eV_of_the_valence_band_top_percent": {"F 2p": 65, "Hg 5d": 33, "the rest": 2}, "shares_within_0.3_eV_of_the_conduction_band_bottom_percent": {"F 2p": 11, "Ga 4s": 8, "Ga 4p": 1, "the rest": 80}, "shares_of_the_highest_filled_state_percent": {"F 2p": 67, "Hg 5d": 32, "the rest": 1}, "shares_of_the_lowest_empty_state_percent": {"F 2p": 9, "Ga 4s": 8, "the rest": 83}}, "structure": {"cell": {"a": 5.111, "c": 9.764}, "sites": [["Li", "2c", "1/3", "2/3", 0.25], ["Hg", "2b", 0, 0, 0], ["Ga", "2d", "2/3", "1/3", 0.25], ["F", "12i", 0.0156, 0.3712, 0.6416]], "relaxed_in": "r²SCAN", "starting_structure": "a calculated one from the Alexandria database"}, "ground_state": {"method": "r²SCAN", "program": "our DFT code", "energy_above_hull_meV_per_atom": 0, "magnetic_order": "none"}, "notes_on_the_results": {"notes": ["The rest of the states lies in shells that aren't named, such as most elements' outer s, or in no orbital, as between the atoms. At the conduction-band bottom it is so large that the named shells are a poor description. Most metals' empty p shells aren't projected on, so their neighbours' counts and shares take in part of that weight."]}, "run_times": {"this_property": ["Our DFT code, r²SCAN single point with density of states (18 atoms, 108 k-points, 1,014-point k-mesh for the density of states): 13 s on 16 vCPUs (Intel Xeon)."]}}